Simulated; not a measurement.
{"formula": "RuIn3", "space_group": "P4_2/mnm", "property": "relaxed structure and ground state", "method": {"name": "RPBE", "program": "dft", "in_general": "The crystal is relaxed with density functional theory in a plane-wave PAW code, using RPBE, a GGA functional, with spin. DFT starts from a learned potential's guess (PET-MAD or PET-OMat) where that lies near the starting structure, and from the starting structure too where the guess goes far. A few collinear magnetic orders are tried wherever a moment survives, and the relaxation keeps the starting symmetry unless such an order lowers it. All this is at 0 K, for perfectly ordered crystals, without zero-point energy, spin–orbit coupling, a Hubbard U or long-range dispersion forces."}, "structure": {"cell": {"a": 7.15, "c": 7.438}, "sites": [["Ru", "4f", 0.1554, 0.1554, 0], ["In", "4c", 0, 0.5, 0], ["In", "8j", 0.344, 0.344, 0.2633]], "relaxed_in": "RPBE", "starting_structure": "a calculated one from the Materials Project", "before_relaxation": {"space_group": "P4_2/mnm", "cell": {"a": 7.029, "c": 7.314}, "sites": [["Ru", "4f", 0.1559, 0.1559, 0], ["In", "4c", 0, 0.5, 0], ["In", "8j", 0.3447, 0.3447, 0.2635]]}}, "values": {"volume_Å3_per_atom": 23.76, "density_g_per_cm3": 7.78, "formation_energy_eV_per_atom": -0.133, "band_gap_eV": 0.29, "least_direct_gap_eV": 0.62, "magnetic_order": "none"}, "notes_on_the_results": {"notes": ["Relaxed RuIn₃: space group P4_2/mnm, 16 atoms in the primitive cell, 23.76 Å³ per atom, 7.78 g/cm³", "Neighbours: Ru has 8 In (2 at 2.70, 2 at 2.73 and 4 at 2.84 Å) and 1 Ru at 3.14 Å. In1 has 2 Ru at 2.70 Å (180° apart) and 8 In (4 at 3.22 and 4 at 3.34 Å). In2 has 3 Ru (1 at 2.73 and 2 at 2.84 Å) and 6 In at 3.15 to 3.52 Å.", "Formation energy: −0.133 eV per atom, from hcp Ru (space group P6_3/mmc) and tetragonal In (space group I4/mmm).", "Magnetism: no moments survive from a start with parallel spins.", "Band gap (RPBE): 0.29 eV, indirect, from a point near k = (0.45, 0.45, 0.5) to a point near k = (0, 0, 0.36). The least direct gap is 0.62 eV, at a point near k = (0.43, 0.43, 0). Here k is in the reciprocal axes of the conventional cell."]}, "run_times": {"this_calculation": ["RPBE single point, 3 runs (16 atoms): from 12 s (36 k-points, spin-polarised) to 12 s (96 k-points) on 4 vCPUs (AMD EPYC), summing to 36 s.", "RPBE relaxation (16 atoms, 48 k-points, 5 steps): 16 s on 4 vCPUs (AMD EPYC).", "RPBE single point with band energies, 4 runs (16 atoms, 54 k-points): from 7 s (bands at 13 k-points) to 19 s (bands at 44 k-points) on 4 vCPUs (AMD EPYC), summing to 50 s.", "Together these used 6.8 vCPU-minutes."]}}